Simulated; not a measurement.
{"formula": "Ba2CaBi2", "space_group": "Ibam", "property": "band gap", "method": {"name": "HSE06, without phonons or spin–orbit coupling, but for the values that name the coupling", "program": "dft", "known_error": "In our tests on 56 compounds of Tl, Pb or Bi, HSE06 without spin–orbit coupling missed the measured gap by 0.5 eV on average, and was usually too wide."}, "notes": ["The change that spin–orbit coupling makes to the gap is from HSE06 made self-consistent with it.", "In our tests on 16 gaps under 4 eV, HSE06 with the coupling was 0.2 eV narrower than measured on average, and it can be 1 eV narrower in an ionic crystal.", "Coordinates of k are in the reciprocal axes of the conventional cell.", "The remaining notes are on the crystal's structure and ground state.", "The ground state's two gaps alone don't show whether spin–orbit coupling has inverted the bands."], "caution": "The crystal's structure or ground state is in some doubt; see the notes after the results.", "structure": {"cell": {"a": 8.389, "b": 14.121, "c": 7.315}, "sites": [["Ba", "8j", 0.1563, 0.3559, 0], ["Ca", "4a", 0, 0, 0.25], ["Bi", "8j", 0.2393, 0.1128, 0]], "relaxed_in": "r²SCAN+rVV10", "starting_structure": "a calculated one from the Alexandria database"}, "values": {"band_gap_eV": 1.09, "gap_type": "indirect, but nearly direct", "valence_top_at": "zone-boundary point k = (0, 1, 0)", "conduction_bottom_at": "Γ", "least_direct_gap_eV": 1.1, "least_direct_gap_at": "zone-boundary point k = (0, 1, 0)", "band_gap_with_spin_orbit_eV": 0.77, "gap_type_with_spin_orbit": "direct, or nearly so", "least_direct_gap_with_spin_orbit_eV": 0.77}, "ground_state": {"method": "r²SCAN+rVV10", "program": "dft", "energy_above_hull_meV_per_atom": 28, "band_gap_eV": 0.87, "band_gap_with_spin_orbit_eV": 0.59, "magnetic_order": "none"}, "notes_on_the_results": {"notes": ["The remaining notes are on the crystal's structure and ground state.", "Another structure of this formula, one from Alexandria in space group Cmc2_1, lies 26 meV per atom below the crystal."]}, "run_times": {"this_property": ["HSE06 single point with band energies, 3 runs (10 atoms): from 13 s (16 k-points, bands at 2 k-points) to 26 s (32 k-points, bands at 2 k-points) on 16 vCPUs (AMD EPYC), summing to 61 s.", "HSE06+SOC single point with band energies (10 atoms, 3×3×3 k-mesh, bands at 1 k-point): 62 s on 32 vCPUs (AMD EPYC).", "Together these used 49 vCPU-minutes."]}}